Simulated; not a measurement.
{"material": "V₃Ir on diamond(001)", "family": "contacts to diamond", "design": {"semiconductor": "diamond", "face": "(001)", "contact": "V3Ir", "termination": null}, "name": "V₃Ir on diamond(001)", "semiconductor": "diamond", "semiconductor_face": "(001)", "contact": "V3Ir", "contact_structure": "relaxed from COD 1523683", "contact_space_group": "Pm-3n", "spin": "none, so any magnetic order is left out", "terminating_element": null, "segregated_element": null, "method": "Periodic cells of alternating semiconductor and contact, each with two interfaces and its own orientation of the contact, which takes the strain. The learned potential PET-MAD chose each cell's endings and arrangement. Our DFT code then relaxed all but the semiconductor's middle in r²SCAN (PAW, 480 eV). A barrier joins r²SCAN's Fermi level to the bulk's HSE06 band edges through the electrostatic potential in that middle, with spin–orbit coupling in the valence edge. It and the interface energy are means of the cell's two interfaces. The interface energy is against the bulk semiconductor and the strained contact, whose strain energy is the learned potential's, at the chemical potentials given, which are in the middle of any range that is left free, and against the pure element for any added atoms. That with no reservoir has each cell at the potentials that favour it least, of those that the two crystals allow. A relaxation has settled once its forces are under 0.12 eV/Å and the next step promises under 0.03 eV, or once they are under 0.35 eV/Å and two steps have gained under 0.03 eV.", "check_against_measurements": {"summary": "This method failed its comparison with measurements on such contacts. Against published hole barriers of 38 contacts on bare or terminated diamond, it was 0.62 eV off (root mean square), and 0.31 eV too high on average. The difference between two contacts or terminations was 0.66 eV off, which ties with the 0.67 eV of predicting none. Compounds and interface energies are unchecked. That comparison came before terminated faces were made to keep their order, and a rerun of most of those cases was no better. The calculated gap is 5.30 eV, against a measured 5.47 (as quoted by Baumann and Nemanich, Journal of Applied Physics 83, 2072, 1998). So these values are this method's, and aren't known to be a real contact's.", "properties": {}}, "notes": ["with one cell, the barrier is that of the arrangement found, and another search could give a different one", "every interface is clean and at 0 K; the search lets the outer 3 to 4 Å of each crystal mix, which for a reactive metal can take up most or all of the contact, as that may be only 11 Å thick", "the search is short and can miss the lowest arrangement, and the barriers have no image lowering or band bending", "the k-mesh is shifted to leave out the zone's centre, so states at a band's very edge aren't sampled; a negative barrier means that the Fermi level lies in the band, and its size is rough", "VASP supplied the band edges' small steps from the k-mesh to the true extrema, and the spin–orbit shift"], "electron_barrier_eV": 3.83, "hole_barrier_eV": 1.47, "hse06_band_gap_eV": 5.3, "interface_energy_J_per_m2": 3.86, "interface_energy_with_no_reservoir_J_per_m2": 3.86, "values_are": "means over the cells", "cells_without_a_result": 0, "barrier_standard_error_eV": 0.14, "barrier_standard_error_is": "from the 0.14 eV by which such a contact's cells usually scatter", "chemical_potentials_against_the_elements_eV": {"C": 0.0, "V": -0.38, "Ir": -1.13}, "cells": [{"contact_face": "(100)", "contact_strains_percent": [5.9, 5.9], "area_angstrom2": 25.4, "formula": "C80Ir7V21", "electron_barrier_eV": 3.83, "hole_barrier_eV": 1.47, "interface_energy_J_per_m2": 3.86, "rough_electron_barriers_at_the_semiconductors_upper_and_lower_faces_from_the_field_in_its_middle_eV": [3.9, 3.75], "k_mesh": [6, 6, 1], "largest_force_eV_per_angstrom": 0.337, "relaxation_settled": true, "thickest_mixed_layer_angstrom": 0.0, "contact_atoms": 28, "contact_atoms_over_3.6_angstrom_from_the_semiconductors": 20, "structure_from_the_learned_potential": {"lattice_angstrom": [[5.035, 0.0, 0.0], [0.0, 5.035, 0.0], [1.864, 1.252, 33.91]], "species": ["V", "V", "Ir", "V", "Ir", "V", "V", "C", "C", "C", "C", "C", "C", "C", "C", "C", "C", "C", "C", "C", "C", "C", "C", "C", "C", "C", "C", "C", "C", "C", "C", "C", "C", "C", "C", "C", "C", "C", "C", "C", "C", "C", "C", "C", "C", "C", "C", "C", "C", "C", "C", "C", "C", "C", "C", "C", "C", "C", "C", "C", "C", "C", "C", "C", "C", "C", "C", "C", "C", "C", "C", "C", "C", "C", "C", "C", "C", "C", "C", "C", "C", "C", "C", "C", "C", "C", "C", "V", "V", "V", "Ir", "V", "V", "Ir", "V", "V", "V", "Ir", "V", "V", "V", "Ir", "V", "V", "V", "Ir", "V", "V"], "cartesian_positions_angstrom": [[3.093, 0.056, -11.6], [3.09, 2.471, -11.598], [0.735, 1.261, -11.523], [1.227, 3.783, -9.737], [3.95, 3.78, -9.607], [2.472, 1.265, -9.295], [4.955, 1.262, -9.206], [1.266, 4.963, -8.006], [1.263, 2.597, -8.008], [3.777, 2.548, -7.978], [3.771, 5.014, -7.978], [2.509, 0.0, -7.144], [2.512, 2.522, -7.141], [5.046, 0.008, -7.132], [0.014, 2.514, -7.126], [5.044, 1.262, -6.21], [2.514, 1.256, -6.218], [0.003, 3.78, -6.221], [2.519, 3.78, -6.217], [3.775, 1.26, -5.338], [3.783, 3.782, -5.341], [1.26, 3.779, -5.339], [1.262, 1.256, -5.334], [3.774, 2.521, -4.45], [3.776, 5.038, -4.443], [1.26, 0.001, -4.438], [1.26, 2.519, -4.448], [2.518, 2.518, -3.561], [2.518, 0.0, -3.561], [0.0, 2.518, -3.561], [0.0, 0.0, -3.561], [2.518, 3.777, -2.67], [2.518, 1.259, -2.67], [0.0, 3.777, -2.67], [0.0, 1.259, -2.67], [3.777, 1.259, -1.78], [3.777, 3.777, -1.78], [1.259, 1.259, -1.78], [1.259, 3.777, -1.78], [3.777, 2.518, -0.89], [3.777, 5.036, -0.89], [1.259, 2.518, -0.89], [1.259, 5.036, -0.89], [0.0, 0.0, 0.0], [0.0, 2.518, 0.0], [2.518, 0.0, 0.0], [2.518, 2.518, 0.0], [0.0, 1.259, 0.89], [0.0, 3.777, 0.89], [2.518, 1.259, 0.89], [2.518, 3.777, 0.89], [1.259, 3.777, 1.78], [1.259, 1.259, 1.78], [3.777, 3.777, 1.78], [3.777, 1.259, 1.78], [1.259, 0.0, 2.67], [1.259, 2.518, 2.67], [3.777, 0.0, 2.67], [3.777, 2.518, 2.67], [2.518, 2.518, 3.561], [2.518, 0.0, 3.561], [5.036, 2.518, 3.561], [5.036, 0.0, 3.561], [-0.002, 3.788, 4.446], [-0.008, 1.248, 4.449], [2.514, 1.248, 4.451], [2.515, 3.787, 4.452], [1.25, 3.792, 5.341], [3.774, 1.247, 5.341], [1.249, 1.245, 5.339], [3.78, 3.79, 5.335], [3.772, 2.522, 6.182], [1.245, 2.515, 6.184], [1.248, 5.037, 6.276], [3.776, -0.001, 6.278], [2.513, 2.519, 7.024], [-0.01, 2.518, 7.049], [2.511, -0.0, 7.171], [-0.006, 5.038, 7.219], [2.517, 1.343, 8.013], [2.514, 3.694, 8.015], [-0.003, 1.346, 8.053], [-0.004, 3.693, 8.05], [1.264, 1.66, 8.859], [3.767, 1.658, 8.862], [1.261, 3.383, 8.864], [3.768, 3.381, 8.862], [2.511, 0.004, 9.904], [1.253, 2.519, 10.848], [3.768, 2.518, 10.848], [5.025, 5.036, 11.121], [2.509, -0.0, 12.113], [5.027, 1.289, 13.211], [2.508, 2.514, 13.223], [5.027, 3.745, 13.211], [2.512, 5.034, 14.377], [3.779, 2.514, 15.528], [5.028, 5.031, 15.522], [1.245, 2.516, 15.525], [2.514, 5.033, 16.715], [5.037, 1.268, 17.817], [2.506, 2.515, 17.813], [5.036, 3.766, 17.82], [2.503, 5.034, 19.021], [3.788, 2.514, 20.069], [5.018, 5.031, 20.097], [1.255, 2.516, 20.125], [2.495, 5.031, 21.391]]}, "structure_relaxed_in_r2scan": {"lattice_angstrom": [[5.035, 0.0, 0.0], [0.0, 5.035, 0.0], [1.879, 1.259, 33.913]], "species": ["V", "V", "Ir", "V", "Ir", "V", "V", "C", "C", "C", "C", "C", "C", "C", "C", "C", "C", "C", "C", "C", "C", "C", "C", "C", "C", "C", "C", "C", "C", "C", "C", "C", "C", "C", "C", "C", "C", "C", "C", "C", "C", "C", "C", "C", "C", "C", "C", "C", "C", "C", "C", "C", "C", "C", "C", "C", "C", "C", "C", "C", "C", "C", "C", "C", "C", "C", "C", "C", "C", "C", "C", "C", "C", "C", "C", "C", "C", "C", "C", "C", "C", "C", "C", "C", "C", "C", "C", "V", "V", "V", "Ir", "V", "V", "Ir", "V", "V", "V", "Ir", "V", "V", "V", "Ir", "V", "V", "V", "Ir", "V", "V"], "cartesian_positions_angstrom": [[3.056, 0.044, -11.621], [3.056, 2.478, -11.62], [0.72, 1.262, -11.507], [1.229, 3.78, -9.8], [3.967, 3.78, -9.615], [2.479, 1.262, -9.329], [4.937, 1.262, -9.244], [1.266, 5.008, -8.031], [1.265, 2.552, -8.03], [3.767, 2.511, -8.0], [3.766, 5.049, -8.001], [2.511, 0.001, -7.147], [2.511, 2.519, -7.144], [5.042, 0.006, -7.148], [0.006, 2.511, -7.144], [5.041, 1.257, -6.22], [2.514, 1.258, -6.232], [0.001, 3.778, -6.238], [2.517, 3.78, -6.236], [3.774, 1.258, -5.341], [3.777, 3.776, -5.353], [1.259, 3.778, -5.354], [1.264, 1.258, -5.338], [3.776, 2.519, -4.452], [3.777, 5.033, -4.451], [1.258, -0.003, -4.449], [1.258, 2.522, -4.451], [2.518, 2.518, -3.561], [2.518, 0.0, -3.561], [0.0, 2.518, -3.561], [0.0, 0.0, -3.561], [2.518, 3.777, -2.67], [2.518, 1.259, -2.67], [0.0, 3.777, -2.67], [0.0, 1.259, -2.67], [3.777, 1.259, -1.78], [3.777, 3.777, -1.78], [1.259, 1.259, -1.78], [1.259, 3.777, -1.78], [3.777, 2.518, -0.89], [3.777, 5.036, -0.89], [1.259, 2.518, -0.89], [1.259, 5.036, -0.89], [0.0, 0.0, 0.0], [0.0, 2.518, 0.0], [2.518, 0.0, 0.0], [2.518, 2.518, 0.0], [0.0, 1.259, 0.89], [0.0, 3.777, 0.89], [2.518, 1.259, 0.89], [2.518, 3.777, 0.89], [1.259, 3.777, 1.78], [1.259, 1.259, 1.78], [3.777, 3.777, 1.78], [3.777, 1.259, 1.78], [1.259, 0.0, 2.67], [1.259, 2.518, 2.67], [3.777, 0.0, 2.67], [3.777, 2.518, 2.67], [2.518, 2.518, 3.561], [2.518, 0.0, 3.561], [5.036, 2.518, 3.561], [5.036, 0.0, 3.561], [-0.004, 3.792, 4.447], [-0.006, 1.243, 4.452], [2.522, 1.248, 4.456], [2.522, 3.787, 4.456], [1.251, 3.793, 5.337], [3.78, 1.245, 5.353], [1.254, 1.245, 5.34], [3.784, 3.793, 5.346], [3.779, 2.521, 6.185], [1.255, 2.52, 6.177], [1.247, 5.034, 6.288], [3.788, -0.002, 6.297], [2.515, 2.517, 7.01], [0.002, 2.523, 7.047], [2.515, -0.003, 7.187], [0.003, 5.034, 7.24], [2.516, 1.359, 8.002], [2.522, 3.673, 8.006], [-0.001, 1.351, 8.055], [0.002, 3.688, 8.06], [1.272, 1.688, 8.86], [3.761, 1.69, 8.859], [1.275, 3.357, 8.863], [3.767, 3.36, 8.867], [2.519, 0.004, 9.94], [1.256, 2.521, 10.891], [3.78, 2.521, 10.893], [5.035, 5.038, 11.152], [2.514, 0.003, 12.132], [5.031, 1.291, 13.243], [2.517, 2.521, 13.253], [5.031, 3.75, 13.243], [2.517, 5.038, 14.43], [3.799, 2.52, 15.553], [5.035, 5.038, 15.538], [1.235, 2.52, 15.544], [2.527, 5.038, 16.714], [5.054, 1.282, 17.829], [2.508, 2.52, 17.839], [5.054, 3.759, 17.829], [2.514, 5.038, 19.026], [3.817, 2.52, 20.061], [5.038, 5.038, 20.114], [1.27, 2.52, 20.134], [2.49, 5.038, 21.448]]}}], "run_times": ["structure search with the learned potential PET-MAD (108 atoms): 571 s on 16 vCPUs (Intel Xeon).", "r²SCAN relaxation in our DFT code (108 atoms): 426 s on 16 vCPUs (Intel Xeon).", "r²SCAN single point in our DFT code (108 atoms): 233 s on 16 vCPUs (AMD EPYC)."]}